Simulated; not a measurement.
{"formula": "Ca2PuN2", "space_group": "R-3m", "property": "relaxed structure and formation energy", "method": {"name": "r²SCAN+rVV10", "program": "dft", "known_error": "On compounds of Pa to Cm in our tests, with or without rVV10, it missed over 50 measured formation enthalpies by 0.07 to 0.08 eV per atom and 147 volumes by 2.2% on average."}, "notes": ["A learned potential took the relaxation's first steps, and DFT finished it. No distortion of lower symmetry was looked for, except any that an order of spins or orbitals brings, so the crystal may be unstable against one.", "The values with spin–orbit coupling rest on a further run, with no atom moved and the spins started along c. All the others leave it out. With Pa to Cm we haven't tested the coupling's effect on the formation energy against measurement, and it can differ much between functionals and between programs.", "The hull is built from a list of measured and predicted phases of these elements, in the same method. Most of those were relaxed by a learned potential and then loosely by DFT, which in a few left the potential's cell as it was.", "In our tests the cohesive energies of Th to Cm missed by up to 1 eV per atom.", "The density takes Pu's mass number as 244.", "The states at the Fermi level are averaged over about 0.1 eV.", "The formation energy is relative to fcc Ca, distorted δ-Pu (not its usual form, antiferromagnetic in r²SCAN+rVV10, unlike the real metal) and N₂ molecules.", "Our list of phases has no other structure of this formula, so none was compared.", "A partly filled 5f shell has several states in r²SCAN, and a calculation can end in one that is up to 0.1 eV per atom above the lowest, with another gap and another ranking of the magnetic orders. In our tests, r²SCAN's volumes for metals with moments on plutonium ran from 6% too small to 10% too large.", "The moments on plutonium are the spins alone, without the orbital moment, which opposes the spin and is usually as large or larger. The real moments on plutonium, and their order, may be quite different, and in many such metals they vanish. With five 5f electrons plutonium's real moment is about 1 μB at most, and with six it is zero, so a larger spin here doesn't mean a larger real moment.", "Plutonium has no stable isotope, so this crystal is radioactive.", "DFT can miss strong correlation in the 5f bands of plutonium, so the real states at the Fermi level may be quite different.", "r²SCAN+rVV10 can give a metal moments that are too large, or that the real one lacks, and can choose the wrong order."], "caution": "Some of these results are doubtful; see the notes after them.", "structure": {"cell": {"a": 3.528, "c": 27.259}, "sites": [["Ca", "6c", 0, 0, 0.2327], ["Pu", "3a", 0, 0, 0], ["N", "6c", 0, 0, 0.3828]], "relaxed_in": "r²SCAN+rVV10", "before_relaxation": {"source": "a calculated one from the Alexandria database", "space_group": "R-3m", "cell": {"a": 3.542, "c": 27.091}, "sites": [["Ca", "6c", 0, 0, 0.2325], ["Pu", "3a", 0, 0, 0], ["N", "6c", 0, 0, 0.3808]]}}, "values": {"formation_energy_eV_per_atom": -1.197, "energy_above_hull_meV_per_atom": 13, "cohesive_energy_eV_per_atom": 4.74, "band_gap_eV": 0.0, "states_at_fermi_level_per_eV_per_atom": 0.38, "unenhanced_sommerfeld_coefficient_mJ_per_K2_per_mol_of_atoms": 0.89, "density_g_per_cm3": 5.97, "volume_Å3_per_atom": 19.59, "magnetic_order": "antiferromagnetic", "kind_of_order_is_decided_in_this_method": false, "net_moment_μB_per_formula_unit": 0.0, "formation_energy_with_spin_orbit_eV_per_atom": -1.217, "band_gap_with_spin_orbit_eV": 0.0, "states_at_fermi_level_with_spin_orbit_per_eV_per_atom": 0.39, "dimensions_of_bonding": 2, "is_polar": false, "nearest_neighbours_Å": {"Pu–N": 2.44, "Ca–N": 2.47}, "neighbours": {"Ca": "3 N at 2.47 Å [CaN₃, with angles of 91°]", "Pu": "6 N at 2.44 Å, 6 Ca at 3.42 Å and 6 Pu at 3.53 Å [PuN₆ octahedron]", "N": "3 Pu at 2.44 Å and 3 Ca at 2.47 Å"}, "shortest_distances_of_other_pairs_Å": {"Ca–Ca": 3.53}, "lowest_mixture_of_other_formulas": [{"formula": "CaPu3N4", "space_group": "P2/c", "share_of_atoms": 0.533, "formation_energy_eV_per_atom": -1.569, "structure_is_by_analogy": true}, {"formula": "Ca2N", "space_group": "R-3m", "share_of_atoms": 0.4, "formation_energy_eV_per_atom": -0.931, "structure_is_from": "the Materials Project"}, {"formula": "Ca", "share_of_atoms": 0.067}], "energy_above_that_mixture_meV_per_atom": 13}, "notes_on_the_results": {"notes": ["Through its 3 N, Ca shares edges with 3 Pu, and corners with 6 Ca (Ca–N–Ca 91°) and 3 Pu. Through its 6 N, Pu shares edges with 6 Ca and 6 Pu, and corners with 6 Ca.", "The strongest bonds, judged by their lengths, form layers, and the shortest contact between those is Ca–Ca at 4.14 Å.", "The relaxed crystal is itself among the listed phases, one from Alexandria.", "The magnetic order is undecided, since the lowest states are too close to rank with confidence.", "The starting structure's symmetry leaves electrons in a partly filled degenerate level, so strains that split it were tried too, and led to this state.", "Spin–orbit coupling, which the search of orders leaves out, splits an f shell's levels by itself, so the real crystal may gain nothing by distorting.", "A distortion to a lower symmetry strains the crystal by up to 0.2% and shifts atoms by up to 0.05 Å, which is averaged out in the structure that is given. Before that averaging, Pu has 6 N (2 at 2.41 and 4 at 2.46 Å)."]}, "run_times": {"relaxation_and_ground_state": ["The learned potential PET-OMat, first guess at the structure, which DFT may not use (5 atoms): 6 s on 4 vCPUs (AMD EPYC).", "r²SCAN+rVV10 single point, 12 runs (spin-polarised): from 10 s (5 atoms, 432 k-points, light settings) to 38 s (5 atoms, 360 k-points, light settings) on 4 vCPUs (AMD EPYC), summing to 4.2 min.", "r²SCAN+rVV10 single point, 11 runs (spin-polarised): from 10 s (5 atoms, 1,600 k-points, light settings) to 1.9 min (10 atoms, 180 k-points, light settings) on 16 vCPUs, summing to 6.2 min.", "r²SCAN+rVV10 relaxation, 4 runs (5 atoms, spin-polarised): from 32 s (1,024 k-points, 6 steps) to 5.8 min (960 k-points, 17 steps) on 16 vCPUs, summing to 11 min.", "r²SCAN+rVV10 single point with band energies (10 atoms, 432 k-points, bands at 327 k-points, spin-polarised): 68 s on 16 vCPUs (Intel Xeon).", "r²SCAN+rVV10 single point with density of states (10 atoms, 128 k-points, 1,024-point k-mesh for the density of states, spin-polarised): 45 s on 16 vCPUs (Intel Xeon).", "r²SCAN+rVV10+SOC single point with density of states (10 atoms, 128 k-points, 1,024-point k-mesh for the density of states): 5.3 min on 16 vCPUs (Intel Xeon).", "Together these used 6.7 vCPU-hours."]}}